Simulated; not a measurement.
{"material": "amorphous Si₅₇Al₃₄B₉ oxynitride with 25% N", "family": "silicate glasses and oxynitrides", "design": {"base": "Si", "second": "Al", "second_percent": 34, "third": "B", "third_percent": 9, "fourth": null, "fourth_percent": 0, "nitrogen": 25}, "nominal_atomic_percent": {"Al": 13.14, "B": 3.48, "N": 15.34, "O": 46.01, "Si": 22.04}, "method": "One cell of this glass, which learned potentials quenched from the melt and DFT then relaxed. One cell's values scatter about the glass's. Springs kept the hot anions from pairing. So fast a quench leaves more disorder than a real glass has, and the composition may really crystallise or unmix. VASP then calculated the cells in r²SCAN+rVV10 at one k-point, without spin. A cell counts as relaxed if no force is over 0.15 eV/Å. A learned potential proposes how the ions follow a strain or a field, and directions in which it slides are pinned. That can leave one cell's modulus a fifth too high. The moduli are Voigt's averages, an upper bound. Neighbours are counted within 1.32 times the cation's usual distance to its three nearest anions, and their means are over the cations. The mean bond length averages each kind of bond's median. The formation energy is from the elements' crystals and molecules, whose runs had their own cutoff and k-meshes, with no correction. The electrons' responses are plain r²SCAN's. The spectrum is of independent electrons on a finer mesh, with the empty bands raised by HSE06's shift. Tauc's line is fitted where α is 30,000 to 200,000 per cm, and no gap is given where it ends well below the cells' lowest transitions. The index is at 633 nm, from ε∞ in a finite field, with that spectrum's dispersion.", "check_against_measurements": {"summary": "Against measurements on dense films and bulk glasses of oxides and oxynitrides, this method's mean error, and its root-mean-square error in a change, were: density 1% low and 5% (45 cases); Young's modulus 18% low and 21% (29 cases); index 1% high and 3% (34 cases); dielectric constant κ 3% low and 37% (76 cases); Tauc gap 13% low and 23% (31 cases, and 1 with no value). Over amorphous materials of all sorts, they were 1% high and 2% for 50 bond lengths, and 1% high and 13% for 53 coordination numbers. No formation energy or thermal conductivity was compared.", "properties": {"density": {"bar": "met", "least_change_taken_as_resolved": "12%"}, "Young's modulus": {"bar": "missed, with an error in a change of 21% (23% among films), against a bar of 11% and 64% for predicting no change", "least_change_taken_as_resolved": "26%"}, "refractive index": {"bar": "missed, with an error in a change of 4.1% among films, against a bar of 3.5% and 19% for predicting no change", "least_change_taken_as_resolved": "7%"}, "dielectric constant κ": {"bar": "missed, with an error in a change of 37% (45% among films), against a bar of 15% and 90% for predicting no change", "least_change_taken_as_resolved": "45%"}, "Tauc gap": {"bar": "missed, with an error in a change of 23%, against a bar of 9% and 39% for predicting no change", "least_change_taken_as_resolved": "26%"}, "mean bond length": {"bar": "missed, with an error in a change of 2.7% among films, against a bar of 2% and 22% for predicting no change", "least_change_taken_as_resolved": "4%"}, "mean coordination number": {"bar": "missed, with an error in a change of 13% (15% among films), against a bar of 10% and 69% for predicting no change", "least_change_taken_as_resolved": "17%"}}}, "caution": "Some of these results are doubtful; see the notes after them.", "atoms_in_the_cell": {"Al": 14, "B": 3, "N": 15, "O": 47, "Si": 22}, "density_g_per_cm3": 2.78, "youngs_modulus_gpa": 125.573, "mean_coordination": 4.051, "mean_bond_length_angstrom": 1.705, "formation_energy_ev_per_atom": -2.482, "static_dielectric_constant": 6.802, "refractive_index": 1.691, "tauc_gap_ev": 5.706, "bulk_modulus_gpa": 80.035, "shear_modulus_gpa": 50.695, "electronic_dielectric_constant": 2.811, "hse06_gap_between_levels_at_gamma_ev": 4.994, "failures": [], "structure_from_the_learned_potential": {"cubic_cell_side_angstrom": 10.598, "positions_angstrom": {"Al": [[8.772, 5.085, 9.258], [6.3, 3.837, 7.813], [7.711, 2.508, 3.85], [5.147, 2.942, 5.133], [9.273, 7.698, 2.824], [1.211, 8.784, 2.301], [8.699, 0.733, 5.735], [3.548, 0.384, 5.323], [9.315, 4.548, 1.966], [0.633, 1.985, 8.721], [5.417, 8.279, 4.642], [2.705, 3.706, 5.352], [6.239, 0.157, 3.544], [5.193, 5.531, 5.543]], "B": [[5.623, 7.511, 7.185], [10.296, 10.363, 3.909], [9.643, 0.044, 10.269]], "N": [[0.994, 7.395, 5.653], [4.566, 3.527, 8.497], [3.269, 9.082, 9.541], [7.66, 10.519, 7.046], [4.132, 6.255, 9.875], [9.312, 8.13, 7.054], [4.843, 0.625, 8.132], [5.985, 8.359, 0.124], [0.492, 4.724, 1.646], [1.123, 2.121, 1.588], [3.731, 2.169, 6.087], [2.627, 4.331, 10.571], [4.946, 8.374, 8.033], [9.118, 0.814, 0.831], [0.002, 1.063, 3.51]], "O": [[8.642, 5.904, 2.912], [0.381, 6.133, 7.876], [1.668, 3.159, 4.11], [7.082, 2.476, 0.166], [5.293, 4.198, 0.513], [8.655, 2.576, 5.471], [7.017, 2.249, 7.997], [6.505, 8.183, 6.205], [1.525, 7.022, 10.191], [2.707, 0.757, 3.797], [2.361, 1.824, 8.507], [7.345, 8.299, 8.578], [5.978, 1.905, 4.053], [6.94, 4.764, 9.215], [8.326, 4.651, 0.488], [1.299, 9.396, 0.723], [5.519, 6.189, 7.136], [0.213, 3.287, 9.899], [6.991, 0.128, 9.783], [9.24, 6.725, 9.496], [10.49, 2.315, 7.144], [6.504, 0.491, 1.816], [0.597, 8.694, 8.743], [10.14, 10.037, 5.296], [2.726, 6.418, 1.694], [10.473, 0.552, 9.377], [0.337, 7.2, 2.333], [6.255, 6.338, 1.949], [9.013, 9.394, 10.112], [5.961, 8.766, 3.016], [10.265, 9.368, 2.987], [3.98, 7.246, 5.102], [10.332, 4.723, 5.728], [3.014, 9.944, 6.67], [8.077, 8.24, 1.664], [4.199, 4.375, 4.637], [2.224, 4.956, 6.453], [6.179, 4.021, 6.073], [9.025, 2.852, 2.522], [8.783, 4.263, 7.713], [1.968, 5.878, 3.939], [2.357, 8.576, 3.579], [7.946, 0.557, 4.127], [9.008, 7.836, 4.531], [6.988, 4.079, 3.336], [5.046, 10.087, 4.787], [6.301, 6.423, 4.459]], "Si": [[10.114, 8.284, 5.589], [6.823, 4.04, 0.092], [0.844, 5.767, 6.383], [1.681, 8.648, 9.947], [3.9, 9.74, 8.013], [6.56, 0.751, 8.13], [7.015, 5.655, 3.221], [1.575, 1.793, 3.301], [10.085, 1.64, 1.961], [7.781, 8.833, 7.128], [2.39, 7.342, 4.611], [7.415, 1.004, 0.642], [1.363, 5.91, 2.437], [3.815, 2.097, 7.868], [9.587, 3.507, 6.54], [1.209, 3.557, 0.577], [10.186, 7.462, 8.409], [2.671, 6.047, 0.116], [4.601, 7.887, 9.644], [6.493, 7.932, 1.696], [7.429, 9.028, 9.991], [4.204, 4.443, 9.87]]}}, "structure_relaxed_by_dft": {"cubic_cell_side_angstrom": 10.593, "positions_angstrom": {"Al": [[8.764, 5.076, 9.265], [6.329, 3.839, 7.806], [7.714, 2.498, 3.847], [5.147, 2.938, 5.124], [9.271, 7.7, 2.822], [1.194, 8.8, 2.306], [8.696, 0.732, 5.742], [3.549, 0.384, 5.309], [9.312, 4.541, 1.974], [0.639, 1.992, 8.717], [5.423, 8.271, 4.64], [2.706, 3.707, 5.347], [6.24, 0.149, 3.539], [5.202, 5.523, 5.541]], "B": [[5.625, 7.51, 7.183], [10.273, 10.359, 3.908], [9.649, 0.044, 10.254]], "N": [[1.002, 7.396, 5.672], [4.582, 3.526, 8.488], [3.261, 9.083, 9.533], [7.662, 10.515, 7.051], [4.116, 6.254, 9.857], [9.304, 8.117, 7.058], [4.843, 0.628, 8.123], [5.978, 8.348, 0.119], [0.494, 4.73, 1.64], [1.13, 2.125, 1.581], [3.728, 2.171, 6.081], [2.619, 4.333, 10.55], [4.92, 8.357, 8.019], [9.116, 0.811, 0.82], [0.018, 1.053, 3.502]], "O": [[8.642, 5.907, 2.913], [0.377, 6.127, 7.886], [1.668, 3.164, 4.105], [7.066, 2.47, 0.175], [5.28, 4.2, 0.52], [8.651, 2.576, 5.47], [7.028, 2.25, 8.01], [6.5, 8.193, 6.196], [1.516, 7.038, 10.218], [2.725, 0.773, 3.783], [2.367, 1.832, 8.505], [7.323, 8.288, 8.572], [5.98, 1.897, 4.05], [6.934, 4.767, 9.223], [8.32, 4.64, 0.499], [1.277, 9.413, 0.729], [5.544, 6.183, 7.13], [0.201, 3.295, 9.892], [6.988, 0.123, 9.777], [9.228, 6.721, 9.506], [10.494, 2.34, 7.146], [6.501, 0.472, 1.814], [0.601, 8.69, 8.736], [10.124, 10.032, 5.3], [2.738, 6.397, 1.7], [10.49, 0.557, 9.372], [0.343, 7.204, 2.347], [6.253, 6.323, 1.943], [9.017, 9.389, 10.087], [5.981, 8.752, 3.019], [10.23, 9.365, 2.978], [3.98, 7.245, 5.106], [10.316, 4.737, 5.722], [3.012, 9.945, 6.659], [8.078, 8.22, 1.637], [4.2, 4.376, 4.636], [2.218, 4.94, 6.463], [6.183, 4.009, 6.066], [9.027, 2.839, 2.521], [8.748, 4.272, 7.704], [1.966, 5.885, 3.951], [2.343, 8.589, 3.585], [7.955, 0.551, 4.123], [9.006, 7.827, 4.533], [6.994, 4.067, 3.324], [5.043, 10.079, 4.773], [6.299, 6.418, 4.453]], "Si": [[10.111, 8.276, 5.598], [6.812, 4.034, 0.103], [0.845, 5.766, 6.39], [1.675, 8.664, 9.95], [3.896, 9.741, 8.006], [6.561, 0.752, 8.131], [7.015, 5.646, 3.219], [1.58, 1.798, 3.289], [10.089, 1.629, 1.952], [7.776, 8.827, 7.127], [2.389, 7.354, 4.619], [7.408, 0.998, 0.639], [1.367, 5.906, 2.445], [3.822, 2.101, 7.859], [9.573, 3.518, 6.536], [1.206, 3.561, 0.572], [10.175, 7.461, 8.416], [2.664, 6.045, 0.115], [4.59, 7.886, 9.635], [6.488, 7.919, 1.686], [7.43, 9.008, 9.992], [4.202, 4.444, 9.856]]}}, "notes_on_the_results": {"known_limit": "Over the 6 cells of amorphous Si₅₇Al₃₄B₉ oxynitride with 25% N, 5 of the 21 B atoms have only two neighbours. The learned potential's fast quench often leaves such atoms, so boron's coordination here, and the properties that depend on it, needn't be a real glass's."}, "run_times": ["melt and quench on the learned potential PET-MAD-S 1.6 (with VASP's single points, to correct its pressure), 6 runs (98 to 101 atoms): 6,832 to 10,748 s each on 4 vCPUs (AMD EPYC).", "r²SCAN+rVV10 relaxation in VASP, 6 runs (98 to 101 atoms): 173 to 378 s each on 16 vCPUs (AMD EPYC, Intel Xeon).", "r²SCAN response to a field in VASP, 4 runs (98 to 101 atoms): 510 to 1,142 s each on 16 vCPUs (AMD EPYC, Intel Xeon).", "r²SCAN+rVV10 force constants in VASP, 4 runs (98 to 101 atoms): 321 to 640 s each on 16 vCPUs (AMD EPYC, Intel Xeon).", "r²SCAN+rVV10 elastic constants in VASP, 6 runs (98 to 101 atoms): 507 to 1,075 s each on 16 vCPUs (AMD EPYC, Intel Xeon).", "HSE06 levels in VASP, 4 runs (98 to 101 atoms): 113 to 122 s each on 16 vCPUs (AMD EPYC).", "r²SCAN optical spectrum in VASP, 4 runs (98 to 101 atoms): 386 to 494 s each on 16 vCPUs (AMD EPYC, Intel Xeon)."]}